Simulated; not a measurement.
{"formula": "Cd3Te2S", "space_group": "P3m1", "property": "piezoelectric response", "method": {"name": "r²SCAN+rVV10, from the Berry phases and stresses of strained cells, the Born charges and the vibrations at Γ, at 0 K, with the response to a field in r²SCAN", "program": "dft", "known_error": "In our tests of r²SCAN on three crystals like wurtzite, d₃₃ was 2 to 20% from the measured one, and a soft crystal's coefficients, or those whose electrons' and atoms' parts largely cancel, can be much further off."}, "notes": ["The coefficients are the independent ones of one domain, in Voigt's notation, with x along a and y in the plane of a and b. e is for a held strain, and d for a free crystal.", "The remaining notes are on the crystal's structure and ground state.", "The ground state's two gaps alone don't show whether spin–orbit coupling has inverted the bands.", "Without spin–orbit coupling, a narrow gap in r²SCAN+rVV10 of a compound of Sb, Te, Hg or Tl can be too wide as well as too narrow.", "With spin–orbit coupling a gap in r²SCAN+rVV10 is usually too narrow, unless the bands are inverted, so it needn't be nearer the real one than the gap without."], "caution": "Some of these results are doubtful; see the notes after them.", "structure": {"cell": {"a": 4.448, "c": 10.931}, "sites": [["Cd", "1a", 0, 0, 0], ["Cd", "1b", "1/3", "2/3", 0.356], ["Cd", "1c", "2/3", "1/3", 0.6456], ["Te", "1a", 0, 0, 0.7436], ["Te", "1b", "1/3", "2/3", 0.0978], ["S", "1c", "2/3", "1/3", 0.4141]], "relaxed_in": "r²SCAN+rVV10", "starting_structure": "a calculated one from the Alexandria database"}, "values": {"largest_longitudinal_e_C_per_m2": 0.24, "largest_longitudinal_d_pC_per_N": 4.6, "largest_shear_d_pC_per_N": 6.7, "size_of_hydrostatic_d_pC_per_N": 1.3, "largest_longitudinal_g_mV_m_per_N": 49.5, "largest_thickness_coupling_k2_percent": 0.8, "largest_shear_thickness_coupling_k2_percent": 1.0, "largest_clamped_film_e31f_C_per_m2": 0.16, "largest_harvesting_figure_GPa": 0.3, "e_C_per_m2": {"e15": 0.07, "e22": 0.09, "e31": 0.02, "e33": -0.24}, "d_pC_per_N": {"d15": 4.5, "d22": 1.9, "d31": 1.6, "d33": -4.6}, "elastic_constants_GPa": {"C11": 69.8, "C12": 36.4, "C13": 33.6, "C33": 77.0, "C44": 11.6, "C14": -5.9}}, "ground_state": {"method": "r²SCAN+rVV10", "program": "dft", "energy_above_hull_meV_per_atom": 45, "magnetic_order": "none"}, "notes_on_the_results": {"notes": ["The longitudinal e is largest in size along c, at −0.24 C/m². Of that, +0.70 comes from the electrons with the atoms held, and −0.94 from the atoms' shifts, to which the vibration at 150 cm⁻¹ (53% Te and 46% Cd, by kinetic energy) gives −0.54.", "A plate's most nearly longitudinal thickness vibration has a coupling k² of up to 0.8%, with the plate's normal along c. Along it, the static permittivity with the cell held is 10.3, and the stiffness against stretching is 77 GPa. A shear thickness vibration's k² is up to 1.0%, with the normal along (x, y, z) = (0.00, 0.59, 0.81). Its motion is along (x, y, z) = (0.00, 0.82, −0.57), with an e of 0.14 C/m² in size and a stiffness at zero field of 20.8 GPa. The static permittivity along that normal is 10.5.", "In a film that its substrate holds in the plane, the transverse coefficient e₃₁,f, which is the charge on its faces for a stretch in the plane, is up to 0.16 C/m² in size, with the film's normal along (x, y, z) = (0.00, 0.94, 0.35). With that normal, e₃₁,f is −0.16 C/m² for a stretch along (x, y, z) = (0.00, −0.35, 0.94), against −0.13 for one across that. Of the −0.16, +0.69 comes from the electrons with the atoms held, and −0.85 from the atoms' shifts, to which the vibration at 149 cm⁻¹ (52% Cd and 48% Te, by kinetic energy) gives −0.49. The harvesting figure e₃₁,f²/ε is up to 0.3 GPa, with the normal along (x, y, z) = (0.00, 0.94, 0.35), where the film's relative permittivity is 10.8.", "In size, the largest longitudinal d is 4.6 pC/N, along c. The largest voltage coefficient g of a plate with electrodes on its faces, which is d over the free crystal's permittivity, both along its normal, is 49.5 mV m/N, along c. The largest shear coefficient of any cut is 6.7 pC/N in size, with the field along (x, y, z) = (0.00, 0.55, 0.83), and the shear in a plane that contains the field. The hydrostatic coefficient, which is the polarisation that an equal pressure on all sides gives, is 1.3 pC/N in size. For a field along the polar axis, in whichever sense gives the larger result, the least of the three principal strain coefficients is −1.6 pC/N.", "The electrons' and the atoms' parts largely cancel, so e and the figures that follow from it are rough.", "Spin–orbit coupling may invert the bands, and these values, which leave it out, could then be far off."]}, "run_times": {"this_property": ["r²SCAN+rVV10 finite-difference Γ-point phonons with their ground state (6 atoms, 243 k-points): 3.1 min on 4 vCPUs (Intel Xeon 6975P-C).", "r²SCAN DFPT permittivity and Born charges with their ground state (6 atoms, 243 k-points, further k-points of its own for the field's response): 2.4 min on 4 vCPUs (Intel Xeon 6975P-C).", "r²SCAN+rVV10 single point with Berry-phase polarisation, 5 runs (6 atoms, 500 k-points): 45 s to 2.1 min each on 4 vCPUs (Intel Xeon 6975P-C), summing to 7.3 min.", "Together these used 51 vCPU-minutes."]}}